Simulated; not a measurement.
{"formula": "Li2TiO3", "space_group": "C2/c", "property": "refractive index and optical absorption", "method": {"name": "r²SCAN by independent particles, moved to HSE06's gap, without excitons, local fields, phonons or spin–orbit coupling", "program": "dft", "known_error": "In our tests on 54 crystals with direct gaps over 1.2 eV, it missed the refractive index measured below the gap by 3% on average, while Abbe numbers were about a quarter too high, and absorption near the edge was often only half the measured."}, "notes": ["The onsets share the error of HSE06's gap. In our tests on 35 oxides of early transition metals to which it gave over 4 eV, HSE06's gap was always wider than the measured one, mostly an edge of absorption, by 1.0 eV on average.", "Coordinates of k are in the reciprocal axes of the conventional cell.", "The remaining notes are on the crystal's structure and ground state.", "In a wide-gap oxide of Ti, V, Nb, Ta, Mo or W, the gap in r²SCAN is typically 0 to 15% below the measured edge of absorption, by our tests."], "structure": {"cell": {"a": 5.047, "b": 8.761, "c": 9.694, "beta": 100.23}, "sites": [["Li", "4c", 0.25, 0.25, 0], ["Li", "4e", 0, 0.5842, 0.25], ["Li", "8f", 0.2396, 0.4203, 0.4995], ["Ti", "4e", 0, 0.2494, 0.25], ["Ti", "4e", 0, 0.9172, 0.25], ["O", "8f", 0.1057, 0.0842, 0.1365], ["O", "8f", 0.1389, 0.406, 0.1341], ["O", "8f", 0.1401, 0.2371, 0.6364]], "relaxed_in": "r²SCAN", "starting_structure": "a measured one from the Crystallography Open Database"}, "values": {"refractive_index_at_long_wavelengths": 2.06, "electronic_permittivity": 4.23, "refractive_index_at_589_nm": 2.11, "refractive_index_at_589_nm_by_polarisation": {"perpendicular to the ab plane": 2.02, "along a": 2.15, "along b": 2.16}, "birefringence_at_long_wavelengths": 0.117, "birefringence_at_589_nm": 0.132, "abbe_number": 27, "onset_of_direct_absorption_at_1_per_μm_eV": 5.09, "onset_above_band_gap_eV": 0.33, "onset_of_direct_absorption_at_10_per_μm_eV": 5.2, "direct_absorption_at_589_nm_per_μm": 0, "efficiency_of_an_ideal_solar_cell_0.5_μm_thick_by_direct_absorption_percent": 0.0}, "ground_state": {"method": "r²SCAN", "program": "dft", "energy_above_hull_meV_per_atom": 0, "magnetic_order": "none"}, "notes_on_the_results": {"notes": ["Every transition is moved up by 1.21 eV, which makes the least direct gap 4.96 eV, as in HSE06. The band gap in HSE06 is 4.76 eV, and without phonons nothing is absorbed between the two.", "The transition across r²SCAN's least direct gap, at the zone-boundary point k = (0.5, 0.5, −0.5), is forbidden or nearly so: its Kane energy 2|p|²/m is under 0.01 eV. The first transition at that point whose mean Kane energy is 1 eV or more lies 1.01 eV higher.", "The polarisations' onsets lie close together: their spread, from where one reaches 1 per μm to where all do, is 0.07 eV.", "Up to 12 eV, the mean ε₂, smoothed, has peaks of 8.6 at 6.0 eV and 11 at 8.6 eV."]}, "run_times": {"this_property": ["HSE06 single point with band energies (24 atoms, 30 k-points, bands at 7 k-points): 19 s on 16 vCPUs (AMD EPYC).", "r²SCAN single point with independent-particle optics (24 atoms, 108 k-points, 75 empty bands): 11 min on 4 vCPUs (AMD EPYC).", "r²SCAN single point with independent-particle optics (24 atoms, 108 k-points, 1 k-point for the optics, 56 empty bands): 10 s on 16 vCPUs (AMD EPYC).", "Together these used 52 vCPU-minutes."]}}